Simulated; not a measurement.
{"formula": "Y3Rh9Sn3P2", "space_group": "P-62m", "property": "relaxed structure and formation energy", "method": {"name": "r²SCAN", "program": "dft", "known_error": "On alloys and other crystals with few anions or none in our tests, it missed measured formation enthalpies by 0.05 eV per atom and volumes by 1.5% on average. Its competing phases and elements may have used any of our builds. Put on one zero, their energies agreed within 0.13 meV per atom in nine of ten, but about one magnetic run in fifty ended in another state."}, "notes": ["A learned potential took the relaxation's first steps, and DFT finished it. No distortion of lower symmetry was looked for, except any that an order of spins or orbitals brings, so the crystal may be unstable against one.", "The values with spin–orbit coupling rest on a further run, with no atom moved. All the others leave it out.", "The hull is built from a list of measured and predicted phases of these elements, in the same method. Most of those were relaxed by a learned potential and then loosely by DFT, which in a few left the potential's cell as it was.", "In our tests the cohesive energies of 22 transition metals missed by 0.4 eV per atom on average, and a compound carries its elements' errors in proportion.", "The states at the Fermi level are averaged over about 0.1 eV.", "A label such as Rh1 counts that element's sites, in the structure's order.", "Our list of phases has no other structure of this formula, so none was compared.", "r²SCAN puts grey tin, the reference for Sn, about 0.1 eV per atom too far below white tin, the metal (against the real difference in Mehl et al., arXiv:2010.07168). So a metal's formation energy can be about 0.1 eV too high for each Sn atom, as our fit to measured intermetallics also finds, with a wide scatter. That changes its energy above the hull only where elemental Sn is a competing phase."], "structure": {"cell": {"a": 9.664, "c": 3.531}, "sites": [["Y", "3f", 0.3988, 0, 0], ["Rh", "3g", 0.1652, 0, 0.5], ["Rh", "6k", 0.1858, 0.6997, 0.5], ["Sn", "3f", 0.76, 0, 0], ["P", "2c", "1/3", "2/3", 0]], "relaxed_in": "r²SCAN", "before_relaxation": {"source": "a guess, made by putting other elements into another crystal's structure, and relaxing or resizing it with learned potentials", "space_group": "P-62m", "cell": {"a": 9.689, "c": 3.504}, "sites": [["Y", "3f", 0.4024, 0, 0], ["Rh", "3g", 0.1683, 0, 0.5], ["Rh", "6k", 0.1875, 0.702, 0.5], ["Sn", "3f", 0.7642, 0, 0], ["P", "2c", "1/3", "2/3", 0]]}}, "values": {"formation_energy_eV_per_atom": -0.913, "energy_above_hull_meV_per_atom": 0, "cohesive_energy_eV_per_atom": 5.49, "band_gap_eV": 0.0, "states_at_fermi_level_per_eV_per_atom": 0.4, "unenhanced_sommerfeld_coefficient_mJ_per_K2_per_mol_of_atoms": 0.94, "density_g_per_cm3": 9.37, "volume_Å3_per_atom": 16.8, "magnetic_order": "none", "formation_energy_with_spin_orbit_eV_per_atom": -0.91, "band_gap_with_spin_orbit_eV": 0.0, "states_at_fermi_level_with_spin_orbit_per_eV_per_atom": 0.4, "dimensions_of_bonding": 3, "is_polar": false, "nearest_neighbours_Å": {"Rh–P": 2.39, "Rh–Sn": 2.71, "Y–Rh": 2.87}, "neighbours": {"Y": "10 Rh (2 at 2.87, 4 at 3.09 and 4 at 3.13 Å), 2 P at 2.96 Å, 3 Sn (2 at 3.36 and 1 at 3.49 Å) and 2 Y at 3.53 Å", "Rh1": "4 Sn at 2.71 Å, 4 Rh (2 at 2.77 and 2 at 3.01 Å) and 2 Y at 2.87 Å", "Rh2": "2 P at 2.39 Å (95° apart), 2 Sn at 2.78 Å, 4 Rh (2 at 2.79, 1 at 3.01 and 1 at 3.11 Å) and 4 Y (2 at 3.09 and 2 at 3.13 Å)", "Sn": "8 Rh (4 at 2.71 and 4 at 2.78 Å) and 2 Y at 3.36 Å [1 more Y at 3.49 Å]", "P": "6 Rh at 2.39 Å and 3 Y at 2.96 Å [PRh₆Y₃ tricapped trigonal prism]"}, "shortest_distances_of_other_pairs_Å": {"Sn–Sn": 3.53}, "lowest_mixture_of_other_formulas": [{"formula": "YRh5SnP2", "space_group": "P4/mmm", "share_of_atoms": 0.42, "formation_energy_eV_per_atom": -0.941, "structure_is_from": "Alexandria"}, {"formula": "Y4Rh7Sn6", "space_group": "Im-3m", "share_of_atoms": 0.345, "formation_energy_eV_per_atom": -0.865, "structure_is_by_analogy": true}, {"formula": "Y2Rh6P", "space_group": "Fm-3m", "share_of_atoms": 0.219, "formation_energy_eV_per_atom": -0.886, "structure_is_from": "Alexandria"}, {"formula": "RhSn", "space_group": "Pnma", "share_of_atoms": 0.016, "formation_energy_eV_per_atom": -0.488, "structure_is_by_analogy": true}], "energy_above_that_mixture_meV_per_atom": -18}, "notes_on_the_results": {"notes": ["The formation energy is relative to hcp Y (ferromagnetic in r²SCAN, unlike the real metal; the moments lower that metal by about 40 meV per Y atom), fcc Rh, grey Sn and black P (measured enthalpies usually start from red P or else from white P, which lies higher).", "The RhSn in the mixture lies 27 meV per atom below a measured form, which is in space group P2_13 (COD 1538742).", "The relaxed crystal is itself among the listed phases, one built by analogy with a form of Ho₃Rh₉Sn₃Si₂.", "No lower state came from starting with parallel spins."]}, "run_times": {"relaxation_and_ground_state": ["The learned potential PET-MAD, first guess at the structure, which DFT may not use (17 atoms): 11 s on 4 vCPUs (AMD EPYC).", "r²SCAN single point, 5 runs (17 atoms): from 18 s (160 k-points, light settings) to 44 s (63 k-points, spin-polarised) on 4 vCPUs (AMD EPYC), summing to 2.9 min.", "r²SCAN relaxation (17 atoms, 176 k-points, 6 steps): 19 s on 16 vCPUs (AMD EPYC).", "r²SCAN single point with band energies (17 atoms, 176 k-points, bands at 104 k-points): 30 s on 16 vCPUs (AMD EPYC).", "r²SCAN single point with density of states (17 atoms, 72 k-points, 576-point k-mesh for the density of states): 15 s on 16 vCPUs (AMD EPYC).", "r²SCAN+SOC single point with density of states (17 atoms, 72 k-points, 576-point k-mesh for the density of states): 48 s on 16 vCPUs (AMD EPYC).", "Together these used 42 vCPU-minutes."]}}